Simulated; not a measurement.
{"formula": "ZnAl2Se4", "space_group": "Fd-3m", "property": "relaxed structure and formation energy", "method": {"name": "r²SCAN", "program": "dft", "known_error": "On compounds other than oxides and halides in our tests, it missed measured formation enthalpies by 0.06 eV per atom and volumes by 1.6% on average. Its competing phases and elements may have used any of our builds. Put on one zero, their energies agreed within 0.13 meV per atom in nine of ten, but about one magnetic run in fifty ended in another state."}, "notes": ["A learned potential took the relaxation's first steps, and DFT finished it. No distortion of lower symmetry was looked for, except any that an order of spins or orbitals brings, so the crystal may be unstable against one.", "The hull is built from a list of measured and predicted phases of these elements, in the same method. Most of those were relaxed by a learned potential and then loosely by DFT, which in a few left the potential's cell as it was.", "The formation energy is relative to hcp Zn, fcc Al and trigonal Se.", "A real form can lie above another if it is made at high pressure or temperature. DFT can also misrank two forms, as r²SCAN puts rutile above anatase, and hcp Co above bcc.", "The gap in r²SCAN is typically 20 to 30% too narrow, by our tests."], "values": {"formation_energy_eV_per_atom": -0.95, "energy_above_hull_meV_per_atom": 42, "cohesive_energy_eV_per_atom": 3.63, "band_gap_eV": 2.13, "gap_is_direct": false, "least_direct_gap_eV": 2.19, "density_g_per_cm3": 4.87, "volume_Å3_per_atom": 21.22, "magnetic_order": "none", "dimensions_of_bonding": 3, "is_polar": false, "nearest_neighbours_Å": {"Zn–Se": 2.46, "Al–Se": 2.56}, "neighbours": {"Zn": "4 Se at 2.46 Å [ZnSe₄ tetrahedron]", "Al": "6 Se at 2.56 Å [AlSe₆ octahedron, angles 86 to 94°]", "Se": "1 Zn at 2.46 Å and 3 Al at 2.56 Å"}, "shortest_distances_of_other_pairs_Å": {"Al–Al": 3.74}, "lowest_mixture_of_other_formulas": [{"formula": "Al2Se3", "space_group": "Cc", "share_of_atoms": 0.714, "formation_energy_eV_per_atom": -1.006, "structure_is_from": "the Materials Project"}, {"formula": "ZnSe", "space_group": "F-43m", "share_of_atoms": 0.286, "formation_energy_eV_per_atom": -0.851, "structure_is_from": "the Materials Project"}], "energy_above_that_mixture_meV_per_atom": 12}, "measured": ["Measured on ZnAl2Se4 (I-4): band gap 3.52 eV (at 13 K, by optical spectroscopy, on a single crystal).", "Measured on ZnAl2Se4 (I-4): band gap 3.52 eV (13 K, optical energy gap).", "Measured on ZnAl2Se4 (I-4): band gap 3.5 eV (single crystal, 298 K).", "Measured: density 4.84 g/cm³ (spinel, metastable high-pressure phase, X-ray density).", "Measured: density 4.84 g/cm³ (spinel, high-pressure phase, made at 4.5 GPa and 400 C, X-ray density).", "Measured on Al2ZnSe4 (I-4): volume 23.58 Å³/atom (diffraction)."], "structure": {"origin_choice": 2, "cell": {"a": 10.592}, "sites": [["Zn", "8a", 0.125, 0.125, 0.125], ["Al", "16d", 0.5, 0.5, 0.5], ["Se", "32e", 0.259, 0.259, 0.259]], "relaxed_in": "r²SCAN", "before_relaxation": {"source": "a calculated one from the Materials Project", "space_group": "Fd-3m", "origin_choice": 2, "cell": {"a": 10.565}, "sites": [["Zn", "8a", 0.125, 0.125, 0.125], ["Al", "16d", 0.5, 0.5, 0.5], ["Se", "32e", 0.259, 0.259, 0.259]]}}, "notes_on_the_results": {"notes": ["Through its 4 Se, Zn shares corners with 12 Al. Through its 6 Se, Al shares edges with 6 Al, and corners with 6 Zn.", "The crystal lies 42 meV per atom above another structure of this formula, a measured one (COD 1537366) in space group I-4. That structure has a formation energy of −0.991 eV per atom and 24.2 Å³ per atom, and is listed with 7 atoms in its primitive cell. On its own mesh of k-points, that structure's gap is 2.9 eV in r²SCAN.", "The relaxed crystal is itself among the listed phases, one from the Materials Project, and the Materials Project or the COD lists a sample in its space group.", "No moments survive from a start with parallel spins.", "The band gap is indirect, from a point near k = (0.4, 0.4, 0) to Γ. The least direct gap lies at Γ. Here k is in the reciprocal axes of the conventional cell."]}, "run_times": {"relaxation_and_ground_state": ["r²SCAN single point, 2 runs (14 atoms): 8 s (5×5×5 k-mesh) and 9 s (3×3×3 k-mesh, spin-polarised) on 4 vCPUs (AMD EPYC).", "r²SCAN relaxation (14 atoms, 3×3×3 k-mesh, 3 steps): 8 s on 4 vCPUs (AMD EPYC).", "r²SCAN single point with band energies, 3 runs (14 atoms, 3×3×3 k-mesh): from 6 s (bands at 9 k-points) to 8 s (bands at 21 k-points) on 4 vCPUs (AMD EPYC), summing to 21 s.", "Together these used 3.1 vCPU-minutes."]}}